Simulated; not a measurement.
{"formula": "PtSiSb", "space_group": "Pbca", "property": "lattice thermal conductivity", "of": {"temperature_K": 600}, "method": {"name": "the phonons' Boltzmann equation with three-phonon, four-phonon and isotope scattering, and wave-like tunnelling between branches, on forces from r²SCAN", "program": "The DFT code, phono3py 4.13 and FourPhonon 1.3, with our own scripts for the force constants", "known_error": "In our test of r²SCAN near 300 K on 44 crystals that are bonded in three dimensions, it lay typically 13% above single crystals' measured values and 50% above polycrystals', and one in ten was off by a factor of 2."}, "notes": ["The conductivity is a mean over directions, for the perfect lattice as it is at 0 K, whether or not that survives to this temperature.", "The force constants were fitted to the forces in 58 randomly displaced supercells, without the long-range forces of Born charges, for which the crystal's gap in r²SCAN is too narrow.", "The strongest bonds set the cubic forces' share, which says little of a loosely held atom.", "The carriers' medians are weighted by the heat that each mode carries, and that of the free path needn't be the product of the other two. These medians follow whichever modes still carry the heat, so more scattering can raise them.", "Branches are counted from the lowest at each wavevector.", "The phonons' mesh has 245 wavevectors, and a listed mode's share of the heat is that of all its equivalent wavevectors together. The modes nearest Γ also stand for the longer waves that the mesh misses, so their shares, and those of the lowest frequencies, depend on the mesh.", "Tunnelling between branches is in the conductivity, and is left out of the shares of the heat and of the medians.", "Wavevectors q are in the reciprocal axes of the conventional cell.", "The values leave out spin–orbit coupling."], "caution": "Some of these results are doubtful; see the notes after them.", "values": {"conductivity_W_per_m_K": 7.3, "conductivity_by_axis_W_per_m_K": {"a": 9.4, "b": 7.1, "c": 5.5}, "isotopically_pure_conductivity_W_per_m_K": 7.4, "conductivity_in_100_nm_grains_W_per_m_K": 4.5, "conductivity_by_axis_within_one_100_nm_grain_W_per_m_K": {"a": 5.8, "b": 4.2, "c": 3.3}, "frequency_below_which_heat_is_carried_in_100_nm_grains_cm-1": {"50%": 69, "90%": 115}, "percent_of_heat_by_the_lowest_three_branches_in_100_nm_grains": 53, "lattice_thermal_diffusivity_mm2_per_s": 3.5, "isochoric_heat_capacity_MJ_per_m3_K": 2.07, "heat_carriers": {"median_free_path_nm": 55, "median_speed_km_per_s": 2.4, "median_lifetime_ps": 23, "percent_of_heat_capacity_that_carries_half_the_heat": 1.5}, "frequency_below_which_heat_is_carried_cm-1": {"50%": 58, "90%": 102}, "percent_of_heat_by_frequency_cm-1": {"0 to 40": 23, "40 to 60": 29, "60 to 80": 25, "80 to 100": 12, "100 to 120": 6, "120 to 140": 3, "over 140": 2}, "percent_of_heat_by_branch": {"1": 21, "2": 22, "3": 21, "4": 8, "5": 8, "6": 3, "7 to 72": 17}, "modes_that_carry_the_most_heat": [{"branch": 3, "at": "q = (1/7, 0, 1/5)", "equivalent_wavevectors": 4, "frequency_cm-1": 46, "speed_km_per_s": 4.6, "lifetime_ps": 38, "percent_of_heat": 2.5}, {"branch": 3, "at": "q = (0, 1/7, 0)", "equivalent_wavevectors": 2, "frequency_cm-1": 39, "speed_km_per_s": 5.0, "lifetime_ps": 48, "percent_of_heat": 2.4}, {"branch": 3, "at": "q = (1/7, 0, 0)", "equivalent_wavevectors": 2, "frequency_cm-1": 41, "speed_km_per_s": 5.1, "lifetime_ps": 40, "percent_of_heat": 2.1}, {"branch": 3, "at": "q = (1/7, 1/7, 1/5)", "equivalent_wavevectors": 8, "frequency_cm-1": 58, "speed_km_per_s": 3.8, "lifetime_ps": 25, "percent_of_heat": 2.1}, {"branch": 3, "at": "q = (1/7, 1/7, 0)", "equivalent_wavevectors": 4, "frequency_cm-1": 54, "speed_km_per_s": 4.7, "lifetime_ps": 29, "percent_of_heat": 2.1}, {"branch": 3, "at": "q = (0, 1/7, 1/5)", "equivalent_wavevectors": 4, "frequency_cm-1": 45, "speed_km_per_s": 4.5, "lifetime_ps": 33, "percent_of_heat": 2.1}, {"branch": 1, "at": "q = (1/7, 1/7, 1/5)", "equivalent_wavevectors": 8, "frequency_cm-1": 34, "speed_km_per_s": 2.7, "lifetime_ps": 40, "percent_of_heat": 1.7}, {"branch": 2, "at": "q = (1/7, 1/7, 1/5)", "equivalent_wavevectors": 8, "frequency_cm-1": 37, "speed_km_per_s": 2.8, "lifetime_ps": 35, "percent_of_heat": 1.6}], "heat_capacity_weighted_anharmonic_linewidth_percent_of_frequency": 1.2, "cubic_forces_at_classical_thermal_displacements_percent_of_harmonic": 21, "four_phonon_percent_of_heat_carrying_phonons_scattering": 6, "tunnelling_percent_of_conductivity": 2}, "structure": {"cell": {"a": 6.358, "b": 6.375, "c": 11.552}, "sites": [["Pt", "8c", 0.0114, 0.1188, 0.1064], ["Si", "8c", 0.1449, 0.7344, 0.5739], ["Sb", "8c", 0.1161, 0.0066, 0.3271]], "relaxed_in": "r²SCAN", "starting_structure": "a measured one from the Crystallography Open Database"}, "ground_state": {"method": "r²SCAN", "program": "dft", "energy_above_hull_meV_per_atom": 0, "magnetic_order": "none"}, "notes_on_the_results": {"notes": ["The conductivity would be 7% higher without four-phonon scattering, and unchanged in the relaxation-time approximation.", "Our own correction for the longest sound waves, which phono3py's mesh samples poorly, gives 12% of the conductivity.", "The grains' walls are taken to scatter every phonon. The conductivity in grains includes 0.14 W/(m K) of tunnelling, which was calculated again with the walls' scattering added to the modes' widths. The values by axis within one grain include tunnelling.", "By the fitted force constants, the lowest optical mode at Γ is 54 cm⁻¹, moving the atoms mostly along b, with 60% of its kinetic energy on Pt and 31% on Sb; and the lowest mode of the waves that double the cell, at q = (0, 0, 1/2), is 35 cm⁻¹, moving the atoms mostly along b, with 57% of its kinetic energy on Pt and 35% on Sb. Under 40 cm⁻¹ the fit can be off by tens of cm⁻¹, and can hide a weak instability. A mode can be low because its atoms are heavy, so these shares needn't show which atom is held most loosely.", "A separate calculation of its harmonic spectrum, by frozen waves, found no imaginary mode at its own wavevectors.", "The remaining notes are on the crystal's structure and ground state.", "The ground state's band edges weren't searched for again with spin–orbit coupling, so its gap with that may be too wide.", "Without spin–orbit coupling, a narrow gap in r²SCAN of a compound of Sb, Te, Hg or Tl can be too wide as well as too narrow."]}, "run_times": {"this_property": ["Drawing of randomly displaced supercells: 2 s on 4 vCPUs (Intel Xeon).", "r²SCAN single point, 29 runs: from 41 s (72 atoms, 18 k-points) to 2.9 min (120 atoms, 36 k-points) on 16 vCPUs, summing to 45 min.", "r²SCAN single point, 31 runs: from 71 s (72 atoms, 12 k-points) to 7.6 min (96 atoms, 12 k-points) on 4 vCPUs, summing to 99 min.", "r²SCAN single point, 2 runs (120 atoms): 5 s (12 k-points) and 6 s (18 k-points) on one H100 GPU.", "phono3py and FourPhonon, phonon Boltzmann transport with three-phonon scattering and randomly sampled four-phonon processes, after a fit of force constants to given forces (24 atoms, 245 three-phonon q-points): 5.4 min on 16 vCPUs (AMD EPYC).", "Together these used 20 vCPU-hours and 10 s of an H100."]}}